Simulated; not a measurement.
{"formula": "Fe3B", "space_group": "P4_2/n", "property": "relaxed structure and formation energy", "method": {"name": "r²SCAN", "program": "dft", "known_error": "On magnetic metals in our tests, it missed measured formation enthalpies by 0.08 eV per atom and volumes by 2% on average. Its competing phases and elements may have used any of our builds. Put on one zero, their energies agreed within 0.13 meV per atom in nine of ten, but about one magnetic run in fifty ended in another state."}, "notes": ["A learned potential took the relaxation's first steps, and DFT finished it. No distortion of lower symmetry was looked for, except any that an order of spins or orbitals brings, so the crystal may be unstable against one.", "The hull is built from a list of measured and predicted phases of these elements, in the same method. Most of those were relaxed by a learned potential and then loosely by DFT, which in a few left the potential's cell as it was.", "In our tests the cohesive energies of 22 transition metals missed by 0.4 eV per atom on average, and a compound carries its elements' errors in proportion.", "The states at the Fermi level are averaged over about 0.1 eV.", "A label such as Fe1 counts that element's sites, in the structure's order.", "The formation energy is relative to ferromagnetic bcc Fe and α-rhombohedral B.", "r²SCAN puts the magnetic metals Cr, Fe and Co too low in energy beside many of their compounds, so one that has been made can seem unstable, most of all where that element is among its competing phases. In our tests, the formation energies of CoSb, Co₂P, Zr₂Co, HfCo₂, FeGe, FeSi and Cr₃Si lay about 0.1 to 0.2 eV per atom above measured ones, but those of Pt's alloys with Cr or Fe (CrPt₃, FePt, FePt₃ and Fe₃Pt) lay about as far below.", "r²SCAN can give a metal moments that are too large, or that the real one lacks, and can choose the wrong order."], "values": {"formation_energy_eV_per_atom": -0.165, "energy_above_hull_meV_per_atom": 18, "cohesive_energy_eV_per_atom": 5.21, "band_gap_eV": 0.0, "states_at_fermi_level_per_eV_per_atom": 0.41, "unenhanced_sommerfeld_coefficient_mJ_per_K2_per_mol_of_atoms": 0.98, "density_g_per_cm3": 7.5, "volume_Å3_per_atom": 9.87, "magnetic_order": "ferromagnetic", "kind_of_order_is_decided_in_this_method": true, "net_moment_μB_per_formula_unit": 7.27, "dimensions_of_bonding": 3, "is_polar": false, "nearest_neighbours_Å": {"Fe–B": 2.12}, "neighbours": {"Fe1": "3 B (1 at 2.12, 1 at 2.23 and 1 at 2.28 Å) and 10 Fe at 2.43 to 2.69 Å", "Fe2": "4 B at 2.16 to 2.26 Å and 10 Fe at 2.42 to 2.90 Å", "Fe3": "2 B at 2.16 and 2.20 Å and 12 Fe at 2.34 to 2.72 Å", "B": "9 Fe at 2.12 to 2.28 Å"}, "lowest_mixture_of_other_formulas": [{"formula": "Fe2B", "space_group": "I4/mcm", "share_of_atoms": 0.75, "formation_energy_eV_per_atom": -0.243, "structure_is_from": "the Materials Project"}, {"formula": "Fe", "share_of_atoms": 0.25}], "energy_above_that_mixture_meV_per_atom": 18}, "measured": ["Measured on Fe3B (phase not stated): density 7.383 g/cm³ (X-ray).", "Measured on Fe3B (tetragonal, I-4): density 7.3 g/cm³.", "Measured on Fe3B (tetragonal, I-4): density 7.3 g/cm³ (theoretical density)."], "structure": {"origin_choice": 2, "cell": {"a": 8.555, "c": 4.317}, "sites": [["Fe", "8g", 0.0337, 0.573, 0.2324], ["Fe", "8g", 0.1117, 0.2195, 0.0207], ["Fe", "8g", 0.1433, 0.6642, 0.72], ["B", "8g", 0.0436, 0.2095, 0.5258]], "relaxed_in": "r²SCAN", "before_relaxation": {"source": "a calculated one from the Open Quantum Materials Database", "space_group": "P4_2/n", "origin_choice": 2, "cell": {"a": 8.532, "c": 4.272}, "sites": [["Fe", "8g", 0.0323, 0.5786, 0.2345], ["Fe", "8g", 0.1127, 0.213, 0.0218], ["Fe", "8g", 0.1409, 0.6665, 0.7234], ["B", "8g", 0.0445, 0.2034, 0.5242]]}}, "notes_on_the_results": {"notes": ["Another structure of this formula, one from the Materials Project in space group Pnma, lies 4 meV per atom above the crystal, which counts as a tie, and has nearly the same volume."]}, "run_times": {"relaxation_and_ground_state": ["The learned potential PET-OMat, first guess at the structure, which DFT may not use (32 atoms): 7 s on 4 vCPUs (Intel Xeon).", "r²SCAN single point (32 atoms, 32 k-points, spin-polarised): 35 s on 4 vCPUs (Intel Xeon).", "r²SCAN single point, 34 runs: from 6 s (32 atoms, 160 k-points, light settings) to 82 s (64 atoms, 96 k-points, spin-polarised, light settings) on 16 vCPUs, summing to 23 min.", "r²SCAN relaxation, 4 runs (spin-polarised): from 37 s (32 atoms, 108 k-points, 7 steps) to 1.7 min (32 atoms, 126 k-points, 7 steps) on 16 vCPUs, summing to 4.1 min.", "r²SCAN single point with band energies (32 atoms, 256 k-points, bands at 100 k-points, spin-polarised): 38 s on 16 vCPUs (AMD EPYC).", "Together these used 7.5 vCPU-hours."]}}